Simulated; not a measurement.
{"property": "capture of carriers at a defect's level", "host": "monoclinic HfO₂", "formula": "HfO2", "space_group": "P2_1/c", "defect": "Mg on a site of Hf next to Mg on a site of Hf", "symbol": "Mg_Hf–Mg_Hf", "level": "(-1/-2)", "method": "Every value is calculated by DFT, and not measured, in our plane-wave PAW DFT code. Each is under its method's name: the screened hybrid HSE06; DD-r²SCAN, which is r²SCAN with a share of 1/ε∞ = 0.22 of unscreened exact exchange; the middle-range hybrid HISS; or plain r²SCAN, whose gap is too narrow. The cell has 144 sites, on r²SCAN's lattice, with one mean-value k-point and smooth cutoffs centred on 510 eV (HSE06 and HISS) and 540 eV (DD-r²SCAN and r²SCAN). Each charge's start came from a search of many sites, shapes and spins in r²SCAN and HSE06, on an earlier build, or from further HSE06 relaxations that bettered it. HSE06 relaxed those starts. To find two states that a downhill path joins, one charge's structure is then given the other charge and relaxed. Each method relaxed both states at those spins, and followed each along the line through the minima, with closed shells kept unpolarised. Lower electronic states were searched for at both minima's structures, and not at the other points. The points take a looser SCF tolerance than the default, which moved a test's energy by under 0.2 meV. Where the carrier leaves its orbital on the defect, the difference of the two curves is extended as a straight line. Levels have Kumagai and Oba's correction (Phys. Rev. B 89, 195205), and count from that method's own band edges. The ions beyond the cell are added, as a second vibration that a point charge displaces, to the relaxation energies, Huang–Rhys factors, light, barriers and cross-sections. Cross-sections follow Alkauskas, Yan and Van de Walle (Phys. Rev. B 90, 075202), on each method's anharmonic curves. All take HSE06's electron–phonon coupling with the bands within 26 meV of the edge, uncorrected for the cell's charge, and a point charge's Sommerfeld factor at HSE06's harmonic mean mass. That analysis is by our own code. There is no spin–orbit coupling, dispersion term, vibrational entropy or narrowing of the gap by vibrations.", "lab_check": {"result": "This kind missed most of the marks that were set before it was compared with measurements. Only its levels passed. The figures are HSE06's, mostly for Si, Ge and GaN, and no gate oxide or silicon nitride was checked.", "levels": "Passed in HSE06 and DD-r²SCAN, and missed in the other two. 55 of 57 were found, and missed by 0.13 eV on average (10% of the gap), and by up to 0.67. DD-r²SCAN's missed by 0.13, HISS's by 0.18 and r²SCAN's by 0.28. Differences within a host missed by 0.14 eV, which is 90% of their mean size, though those over 0.2 eV had the right sign in 93% of pairs. The only three in oxides (Ga₂O₃ and ZnO) were all about 0.4 eV too shallow (34 to 71% of their depth). HSE06's gaps of GaN and AlN are 8% too narrow, and the other hybrids' 5 to 16% too wide. Oxides' gaps may be further off.", "relaxation_energies": "Missed. 20 were too large by 0.17 eV on average (53% of the measured mean), as an offset and not a factor, and the other hybrids' were larger still. In GaN about 0.07 eV of that comes from how the measured ones are defined. Changes within a host were good to 28%, and those over 0.1 eV had the right sign in 96% of pairs. Ten phonon energies were 37% too low, largely as they leave out the ions beyond the cell.", "light": "Missed. All 16 energies were too low, by 0.45 eV on average (17%; DD-r²SCAN's missed by 12% and HISS's by 11%) and by up to 1.3 in ZnO, though changes over 0.2 eV within a host all had the right sign. Ten widths in GaN were within 11% on average, but their order was unreliable.", "cross_sections": "Missed badly. 30 of 44 got a value. The 16 that release under three times their relaxation energy were off by a median factor of 10, and by up to 10⁵. The other 14 were off by a median factor of about 6,000, and by up to 10¹⁰ or more, nearly all too low, as were all 7 at attractive centres.", "barriers": "Missed. The cross-sections' own had a value for only 11, which missed by 0.02 eV on average, or as much as their size. Of the 16 classical barriers on the curves, 8 were under 0.1 eV, and the rest were 0.12 to 2.3 eV. So a high barrier or a small cross-section here doesn't show that the real capture is slow."}, "known_error": "A random sample, of 69 levels of 25 defects, was repeated in HSE06 in a cell about twice as large, at one k-point. In gaps over 2 eV the levels moved by 0.3% of the gap on average, the relaxation energies by 1.5% of their mean and the barriers by 5% of theirs. In narrower gaps those were 1.3%, 7% and 27%, the last mostly in a few cases. Cross-sections typically moved under twofold, but at worst by over 10⁵ (in Ge). By the later, fuller set of those repeats, about one in nine distances between the minima, and one in seven Huang–Rhys factors, moved by 10% or more. Searching 26 crossings in all coordinates changed their barriers by about 20% of their mean, and lowered 5 by over 0.1 eV. In a small cell, VASP's HSE06 repeated 172 sums of the two relaxation energies to 0.3% of their mean in the wider gaps, and to 0.5% in the narrower. In one more it ended in another electronic state, and was 55% higher. A barrier that rests on an extended curve is rough. Searching 61 defects again, with three times the random moves, found a lower state at 7 of their 183 stable charges (4%).", "definitions": "Q is the mass-weighted distance along the straight line from the higher charge's minimum (x = 0) to the lower's (x = 1). A charge's relaxation energy is its energy at the other's structure above its own minimum. Its phonon energy is from the cell's curvature along Q about that minimum, and its Huang–Rhys factor counts the phonons in its relaxation. A barrier on the curves is the least classical energy at which the two states meet, with the carrier at its band's edge. Tunnelling or a crossing off the line can make a real activation energy far lower, and a repulsive centre's field adds to it. Marcus's is (released − λ)²/4λ, for the mean relaxation energy λ, where the two are within twofold. A capture is inverted if it releases more than the final charge's relaxation energy. Light's energies are vertical ones, between the level and that band's edge. They're given where they lie in the gap and both charges keep the carrier on the defect, and don't show that it glows. A width is at half height, for a Gaussian. It takes one vibration along the line for all those in the cell, and so is narrower than they would give wherever soft and stiff ones both take part. A cross-section is for direct capture by many phonons alone, into one final structure, and is the coefficient over √(3kT/m), with the density-of-states mass. It leaves out capture through excited or hydrogen-like states, other vibrations, Auger capture and light, so a real one can be far larger. The carrier is taken to be in its band, though many oxides trap holes by themselves. A host's atom between the sites, with an empty site beside it, has sometimes just swung aside by about 1 Å, with its bonds whole. A small v is a vacancy.", "notes_with_values_in_HSE06_unless_they_name_another_method": ["In this host HSE06 traps a hole with no defect, about 0.11 eV from its band's edge. So a defect binds one only by as much as its level is deeper than that.", "Some of these results are doubtful; see the notes after them."], "band_gap_eV": {"HSE06": 5.72, "DD-r²SCAN": 6.58, "HISS": 6.58, "r²SCAN": 4.59}, "level_above_valence_band_eV": {"HSE06": 1.19, "DD-r²SCAN": 1.57, "HISS": 1.63, "r²SCAN": 0.51}, "distance_between_the_minima_u½Å": {"HSE06": 3.4, "DD-r²SCAN": 3.44, "HISS": 3.49, "r²SCAN": 2.81}, "longest_move_of_an_atom_Å": {"HSE06": 0.16, "DD-r²SCAN": 0.16, "HISS": 0.17, "r²SCAN": 0.17}, "part_of_each_relaxation_energy_from_ions_beyond_the_cell_eV": 0.28, "states": [{"charge": -1, "net_spin_μB": 1, "structure_in_HSE06": "One O lies between the sites, with 1 O at 1.31 Å, 1 Mg at 2.26 Å and 1 Hf at 2.34 Å. One Mg lies 0.31 Å from a 7-fold site of Hf, with 7 O at 1.97 to 2.49 Å. One Mg lies on a 7-fold site of Hf, with 6 O at 2.05 to 2.31 Å. A 3-fold site of O is empty, 1.03 Å from the O, 2.30 Å from the Mg and 2.30 Å from the Mg.", "relaxation_is_a_rough_one_from_an_extended_curve_in": "HSE06, DD-r²SCAN, HISS and r²SCAN", "relaxation_energy_eV": {"HSE06": 1.16, "DD-r²SCAN": 1.28, "HISS": 1.55, "r²SCAN": 0.69}, "phonon_energy_meV": {"HSE06": 29, "DD-r²SCAN": 30, "HISS": 32, "r²SCAN": 23}, "Huang_Rhys_factor": {"HSE06": 33.0, "DD-r²SCAN": 36.0, "HISS": 43.0, "r²SCAN": 21.0}}, {"charge": -2, "net_spin_μB": 0, "structure_in_HSE06": "One Mg lies on a 7-fold site of Hf, with 7 O at 2.02 to 2.32 Å. One Mg lies on a 7-fold site of Hf, with 6 O at 2.05 to 2.32 Å. Those two atoms are 3.62 Å apart. Of the host's other atoms, these have drawn together: O–O from 2.79 to 1.45 Å.", "relaxation_energy_eV": {"HSE06": 1.55, "DD-r²SCAN": 1.63, "HISS": 1.74, "r²SCAN": 1.11}, "phonon_energy_meV": {"HSE06": 30, "DD-r²SCAN": 31, "HISS": 31, "r²SCAN": 29}, "Huang_Rhys_factor": {"HSE06": 46.0, "DD-r²SCAN": 47.0, "HISS": 50.0, "r²SCAN": 32.0}}], "electron_capture": {"reaction": "Mg_Hf–Mg_Hf(-1) + e⁻ → Mg_Hf–Mg_Hf(-2)", "centre": "repulsive", "energy_released_eV": {"HSE06": 4.53, "DD-r²SCAN": 5.01, "HISS": 4.95, "r²SCAN": 4.07}, "Marcus's_barrier_eV": {"HSE06": 1.86, "DD-r²SCAN": 2.16, "HISS": 1.66, "r²SCAN": "over 2.5"}, "emitted_light_eV": {"HSE06": 2.98, "DD-r²SCAN": 3.38, "HISS": 3.21, "r²SCAN": 2.96}, "its_width_at_0_K_eV": {"HSE06": 0.6, "DD-r²SCAN": 0.61, "HISS": 0.62, "r²SCAN": 0.56}, "direct_multiphonon_cross_section_at_300_K_cm²": {"HSE06": "under 1e-24", "DD-r²SCAN": "under 1e-24", "HISS": "under 1e-24", "r²SCAN": "under 1e-24"}, "in_HSE06": {"coupling_eV_per_u½Å": 0.0094, "coupling_taken_at": "Mg_Hf–Mg_Hf(-1)", "Sommerfeld_factor_at_300_K": 0.009}}, "hole_capture": {"reaction": "Mg_Hf–Mg_Hf(-2) + h⁺ → Mg_Hf–Mg_Hf(-1)", "centre": "attractive", "energy_released_eV": {"HSE06": 1.19, "DD-r²SCAN": 1.57, "HISS": 1.63, "r²SCAN": 0.51}, "barrier_rests_on_an_extended_curve_in": "HSE06, DD-r²SCAN, HISS and r²SCAN", "barrier_on_the_curves_eV": {"HSE06": 0.0, "DD-r²SCAN": 0.02, "HISS": 0.0, "r²SCAN": 0.01}, "Marcus's_barrier_eV": {"HSE06": 0.01, "DD-r²SCAN": 0.0, "HISS": 0.0, "r²SCAN": 0.04}, "absorbed_light_that_frees_the_carrier_eV": {"HSE06": 2.74, "DD-r²SCAN": 3.2, "HISS": 3.37, "r²SCAN": 1.62}, "doubts_on_the_cross_section": "A value over 1.4e-14 cm² passes what s-wave scattering allows at 300 K, so it only shows that the capture is very fast.", "direct_multiphonon_cross_section_at_300_K_cm²": {"HSE06": 4.6e-12, "DD-r²SCAN": 2.7e-12, "HISS": 4e-12, "r²SCAN": 2.3e-12}, "its_range_among_the_hybrids_in_decades": 0.2, "in_HSE06": {"coupling_eV_per_u½Å": 0.058, "coupling_taken_at": "Mg_Hf–Mg_Hf(-1)", "Sommerfeld_factor_at_300_K": 30.0, "coefficient_at_300_K_cm³_per_s": 3.1e-05, "cross_section_cm²": {"150 K": 1e-11, "450 K": 2.7e-12}, "its_activation_energy_near_300_K_eV": -0.03}}, "agreement_between_methods": {"the_level_lies": {"in the gap's lower half": "HSE06, DD-r²SCAN, HISS and r²SCAN"}, "the_lower_barrier_on_the_curves_is": {"the hole's": "HSE06, DD-r²SCAN, HISS and r²SCAN"}, "the_electron's_capture_is": {"inverted": "HSE06, DD-r²SCAN, HISS and r²SCAN"}, "the_hole's_capture_is": {"inverted": "HSE06, DD-r²SCAN and HISS", "not inverted": "r²SCAN"}, "range_of_λ_among_the_hybrids_as_percent_of_its_mean": 19}, "atoms_in_HSE06": {"orbital_that_takes_the_carrier": "By Löwdin's projections at x = 0.5 and one k-point, which can make like atoms differ, it has 36% on O1 (mostly p), 32% on O2 (mostly p), 8% on O12 (mostly p) and 7% on O13 (mostly p), and 3% on the half of the atoms that is furthest from the defect.", "bonds_and_near_distances_that_change_most_Å_from_-1_to_-2": ["O1–Mg1 2.261 → 2.047", "O2–Mg1 2.486 → 2.324", "O2–O1 1.313 → 1.453", "Hf1–O1 2.342 → 2.206", "Hf3–O2 2.294 → 2.167", "Hf2–O2 2.269 → 2.173"], "columns": "atom | place at x = 0, in Å from the defect's middle | move to x = 1, in Å | moments at x = 0 and 1, in μB | Bader charges likewise", "nearest_atoms": ["Mg1 | -0.78 -1.52 0.72 | 0.10 0.07 0.02 | 0.01 0.00 | 1.76 1.77", "Mg2 | -0.21 0.95 -1.94 | -0.01 -0.01 0.00 | 0.00 0.00 | 1.77 1.76", "O1 | 0.45 0.33 1.12 | 0.02 -0.12 -0.10 | 0.43 0.00 | -0.43 -0.76", "O2 | 0.46 -0.13 2.35 | -0.04 -0.13 0.04 | 0.39 0.00 | -0.49 -0.80", "O3 | -1.32 -2.84 -0.65 | 0.02 0.03 0.01 | 0.00 0.00 | -1.45 -1.45", "O4 | 0.97 -0.63 -2.49 | 0.00 -0.01 0.00 | 0.00 0.00 | -1.41 -1.41", "O5 | -0.88 2.39 -3.26 | 0.00 0.00 0.00 | 0.00 0.00 | -1.44 -1.44", "O6 | 1.53 1.91 -1.38 | -0.03 -0.02 0.01 | 0.00 0.00 | -1.40 -1.40", "O7 | 1.10 -2.30 1.13 | 0.02 -0.10 0.00 | 0.02 0.00 | -1.41 -1.40", "O8 | -1.74 -2.87 2.02 | 0.00 0.01 0.01 | 0.00 0.00 | -1.44 -1.44", "O9 | -1.65 -0.23 -0.78 | -0.04 0.03 -0.04 | 0.01 0.00 | -1.49 -1.49", "Hf1 | 2.40 1.38 0.39 | -0.13 -0.04 0.06 | 0.00 0.00 | 2.74 2.76", "O10 | -2.13 -0.17 1.92 | -0.05 0.02 -0.03 | 0.00 0.00 | -1.44 -1.44", "O11 | -1.38 -0.20 -3.50 | 0.01 0.00 -0.01 | 0.00 0.00 | -1.42 -1.43", "O12 | 1.11 2.80 1.11 | 0.01 0.08 -0.01 | 0.06 0.00 | -1.33 -1.36", "Hf2 | -1.19 0.96 3.47 | 0.09 -0.03 -0.07 | 0.00 0.00 | 2.75 2.77", "O13 | 0.61 2.00 3.73 | 0.01 0.05 0.01 | 0.04 0.00 | -1.34 -1.36", "Hf3 | 1.96 -1.76 2.94 | -0.06 0.01 -0.02 | 0.01 0.00 | 2.73 2.75"]}, "curves_in_HSE06": {"columns": "x | Q in u½Å | the cell's energy in eV above its own minimum, of Mg_Hf–Mg_Hf(-1) | of Mg_Hf–Mg_Hf(-2). Brackets mark a point that the curve leaves out, as one charge's electrons are changing their state there or before it, and a dash one that wasn't obtained.", "points": ["-1.34 | -4.56 | 2.618 | 7.257", "-1.01 | -3.43 | 1.416 | 5.286", "-0.68 | -2.32 | 0.617 | 3.661", "-0.36 | -1.22 | 0.162 | 2.363", "0.00 | 0.00 | 0.000 | 1.269", "0.25 | 0.85 | 0.070 | 0.710", "0.50 | 1.70 | 0.262 | 0.314", "0.75 | 2.55 | 0.525 | 0.078", "1.00 | 3.40 | (0.745) | 0.000", "1.33 | 4.53 | (0.948) | 0.140", "1.69 | 5.74 | (1.400) | 0.601", "2.05 | 6.97 | – | 1.403", "2.43 | 8.25 | – | 2.602"]}, "host_crystal": {"primitive_cell_Å": ["5.1136 0.0000 -0.0068", "0.0000 5.1816 0.0000", "-0.8647 0.0000 5.2237"], "supercell_matrix": [[-1, 2, -1], [1, 2, 1], [2, -1, -1]], "nearest_image_Å": 12.4, "means_over_directions_in_r²SCAN": {"optical_permittivity": 4.55, "static_permittivity": 17.6, "mean_longitudinal_optical_phonon_meV": 83}, "masses_of_one_band_and_valley_in_HSE06": {"electron": {"density_of_states": 1.6, "harmonic_mean": 1.3}, "hole": {"density_of_states": 3.1, "harmonic_mean": 2.7}}}, "notes_on_the_results": {"notes_with_values_in_HSE06_unless_they_name_another_method": ["This Mg_Hf–Mg_Hf(-1) lies 0.37 eV above the lowest that was found at that charge, and so is metastable. The level between the two charges' lowest states is at 1.56 eV from the valence band's edge.", "Mg_Hf–Mg_Hf(-1) is never the lowest charge (a negative U), by at least 0.05 eV: 0 and -2 are equal at 1.61 eV from the valence band's edge."]}, "run_times": ["HSE06 relaxation and search for lower electronic states in our DFT code, 4 runs (144 atoms): 30 to 45 s each on one H100.", "HSE06 in our DFT code: both charges' relaxations, the points of both curves, and the searches for lower electronic states (144 atoms): 228 s on one H100.", "HSE06 relaxation of the perfect supercell, and band edges in the primitive cell, in our DFT code (144 atoms): 19 s on one H200.", "HSE06 electron–phonon couplings with the band edges in our DFT code (144 atoms): 178 s on one H100.", "DD-r²SCAN in our DFT code: both charges' relaxations, the points of both curves, and the searches for lower electronic states (144 atoms): 304 s on one H100.", "DD-r²SCAN relaxation of the perfect supercell, and band edges in the primitive cell, in our DFT code (144 atoms): 17 s on one H200.", "HISS in our DFT code: both charges' relaxations, the points of both curves, and the searches for lower electronic states (144 atoms): 336 s on one H100.", "HISS relaxation of the perfect supercell, and band edges in the primitive cell, in our DFT code (144 atoms): 49 s on one H200.", "r²SCAN in our DFT code: both charges' relaxations, the points of both curves, and the searches for lower electronic states (144 atoms): 1,299 s on 32 vCPUs (Intel Xeon 6975P-C).", "r²SCAN relaxation of the perfect supercell, and band edges in the primitive cell, in our DFT code (144 atoms): 20 s on 32 vCPUs (AMD EPYC)."]}